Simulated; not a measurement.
{"formula": "Ca2GeO4", "space_group": "I4/mmm", "property": "point defect", "of": {"defect": "Li on Ca's site"}, "method": {"name": "DD-RSH-CAM supercell at one k-point, with the atoms held where r²SCAN left them after a search in PBEsol, and corrected for its size", "program": "VASP 6.6.1, with our DFT code for the band gap and the permittivities, and pydefect 0.10.1 for the correction", "known_error": "Four deep acceptors' levels were 0.4 to 1.2 eV deeper than measured."}, "notes": ["Charges from +1 to −1 were calculated, in a supercell of 63 atoms whose images lie 9.8 Å apart. There, at one mean-value k-point, away from Γ, VASP relaxed eleven defect structures with PBEsol, and then, with r²SCAN, the best at each charge that the defect held. A relaxation stops, often at its first step in the second functional, once it is predicted to gain under 4 meV more in the first or 8 meV in the second, and that gain is counted. One that runs out of steps may have up to 50 meV left. The size correction (after Kumagai and Oba) uses a static permittivity of 12 to 25 by axis.", "This Li has no valence electron left to give once the defect's charge is −1, so at +1 the further holes are on the host's atoms. Only the nearest neighbours are listed, so longer bonds may be left out.", "In our tests on nine oxides of Zn, Cd or main-group metals, DD-RSH-CAM's gap was always wider than the measured one, by 0.7 eV on average. So this gap may be too wide, and levels may lie nearer one edge or both than is given.", "The remaining notes are on the crystal's structure and ground state.", "A real form can lie above another if it is made at high pressure or temperature. DFT can also misrank two forms, as r²SCAN puts rutile above anatase, and hcp Co above bcc.", "The gap in r²SCAN is typically 20 to 30% too narrow, by our tests."], "caution": "Some of these results are doubtful; see the notes after them.", "structure": {"cell": {"a": 3.73, "c": 11.706}, "sites": [["Ca", "4e", 0, 0, 0.3543], ["Ge", "2a", 0, 0, 0], ["O", "4c", 0, 0.5, 0], ["O", "4e", 0, 0, 0.1614]], "relaxed_in": "r²SCAN", "starting_structure": "a calculated one from the Materials Project"}, "values": {"host_band_gap_eV": 6.64, "stable_charges": [1, -1], "further_charges_may_be_stable": true, "transition_levels": [{"charges": "+1/-1", "above_valence_band_eV": 1.77, "below_conduction_band_eV": 4.88}]}, "ground_state": {"method": "r²SCAN", "program": "our DFT code", "energy_above_hull_meV_per_atom": 99, "magnetic_order": "none"}, "notes_on_the_results": {"notes": ["VASP then ran DD-RSH-CAM on three of the defect's structures and on the perfect cell, with the atoms held. Those are the states that were stable in r²SCAN or might become so, and the hybrid hasn't tested any other charge. The valence-band top is the perfect cell's highest level, moved by r²SCAN's step from its k-point to the true top, and the gap of 6.6 eV is DD-RSH-CAM's by our DFT code. DD-RSH-CAM's share of exact exchange falls from 100% at short range to 27% at long range, which is the inverse of the crystal's electronic permittivity, and is half way between at 0.3 Å.", "As the Fermi level rises through the gap, the defect's charge goes from +1 to −1. (+1/−1) lies 1.77 eV above the valence-band top and 4.88 eV below the conduction-band bottom. It takes more than one electron at once, but there the charge 0 lies 0.09 eV higher, so near that a negative U isn't shown.", "Counting from the valence-band top, the study from r²SCAN's energies, in HSE06's gap of 5.1 eV, has (+1/0) unsettled at 0.01 eV; (0/−1) at 1.05 eV. That puts (0/−1) 4.03 eV below HSE06's conduction-band bottom. That study's energy at a charge of 0 isn't plain r²SCAN's, whose self-interaction tends to spread a carrier. The trapped hole's energy is taken from its orbital, as calculated in the same structure without that carrier.", "At a charge of −1, it has 5 O at 2.07 to 2.68 Å, where Ca had 9 O at 2.26 to 2.64 Å (of which 4 O are now 2.86 to 2.90 Å away). At a charge of +1, it has 4 O at 1.95 to 2.41 Å, where Ca had 9 O at 2.26 to 2.64 Å (of which 5 O are now 2.84 to 3.01 Å away), and lies 0.4 Å off the site, and one O atom has moved 1.0 Å off its site, and two O have formed a bond of 1.55 Å.", "At a charge of +1, DD-RSH-CAM leaves a force of 1.4 eV/Å, net of any in the perfect cell, on an atom, so that state might gain up to some tenths of an eV by relaxing. With self-interaction taken out, the study in r²SCAN traps a hole 1.05 eV from the valence-band top, at a charge of 0. Methods can differ by half an eV or more on such a carrier, even on one structure.", "The remaining notes are on the crystal's structure and ground state.", "The crystal lies 99 meV per atom above another structure of this formula, a measured one (COD 2104154) in space group Pnma."]}, "run_times": {"this_property": ["Our DFT code, r²SCAN DFPT permittivity and Born charges with their ground state (7 atoms, 100 k-points, further k-points of its own for the field's response): 10 s on 4 vCPUs (AMD EPYC).", "Our DFT code, RPA@r²SCAN dielectric matrix at one q-point with its ground state (7 atoms, 9 k-points, 731 empty bands, 150 eV screening cutoff): 8 s on 4 vCPUs (AMD EPYC).", "Our DFT code, DD-RSH-CAM single point (7 atoms, 75 k-points): 11 s on 16 vCPUs (AMD EPYC).", "Our DFT code, DD-RSH-CAM's screened stand-in single point with band energies (7 atoms, 75 k-points, bands at 3 k-points): 21 s on 16 vCPUs (AMD EPYC).", "Our DFT code, r²SCAN single point (7 atoms, 100 k-points): 5 s on 4 vCPUs (AMD EPYC).", "Our DFT code, HSE06 single point with band energies (7 atoms, 75 k-points, bands at 3 k-points): 16 s on 16 vCPUs (AMD EPYC).", "Our DFT code, r²SCAN single point with band energies (7 atoms, 243 k-points, bands at 4 k-points): 4 s on 4 vCPUs (AMD EPYC).", "Our DFT code, r²SCAN DFPT Γ-point phonons, permittivity and Born charges with their ground state (7 atoms, 100 k-points, further k-points of its own for the field's response): 20 s on 4 vCPUs (AMD EPYC).", "pydefect, finite-size charge corrections, 26 runs: 2 to 4 s each on 4 vCPUs (AMD EPYC), summing to 73 s.", "Its runs, timed or not, include those on the perfect crystal, and the semilocal search for the defect's structures."]}}